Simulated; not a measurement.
{"material": "amorphous SiO₂/largely crystalline HfO₂ with an oxide layer of 75% Ti and 25% Ge", "family": "dipole layers between amorphous silica and largely crystalline hafnia", "design": {"dopant": "Ti", "codopant": "Ge", "share": 25}, "added_cations_1e14_per_cm2": {"Ge": 1.81, "Ti": 5.44}, "method": "Learned potentials made this structure. NEP89 quenched the two films, and PET-MAD relaxed them, and then, with every mass set to 25 u, melted the middle of the stack at 5000 K, held it at 3200 K for 4.5 ps, cooled it to 1400 K in 9 ps and then to 100 K, and relaxed it. r²SCAN at 500 eV (PAW, Γ point, dipole correction) then relaxed it for up to 12 steps, towards 0.12 eV/Å. Atoms tagged 0 stayed where the potentials put them, and those tagged 2 moved as one body. The undoped stacks' and crystalline oxides' values were calculated beforehand in the DFT code, with the same PAW files. A threshold shift is the vacuum step of a blank, which is the same stack with a layer of HfO₂, less this stack's.", "check_against_measurements": "This method missed its check: for six elements, differences between mean shifts were 0.32 V off, where 0.25 was allowed and predicting no change gives 0.44. That supports a large change's direction, and not its size. The other quantities are unchecked. No measured shift was compared for Ge. Measured with Ti alone, in other stacks: about +0.25 V for 1 nm of its oxide (Maeng et al., Applied Physics Letters 96, 082905, 2010).", "limits": "There is no silicon channel, gate metal or fixed charge, and the layer was put at the interface by hand. The potentials have no explicit long-range electrostatics. PET-MAD's energies favour large dipoles more than r²SCAN's do, so it probably exaggerates differences between layers. The slab's free faces can set its gap. The melt's height is fixed by an assumed volume for each oxide, which the added thickness mostly repeats.", "note": "This is one small glass. Its step scatters from glass to glass by 0.6 to 1.2 V, depending on the layer, so only the mean of many is a prediction. A state's shares are as the DFT code divides it among the atoms, and another division would give other shares.", "zero_of_the_shifts": "The blank only adds HfO₂ to HfO₂, which should shift nothing, yet its vacuum step lies 0.26 ± 0.05 V from that of the stack with no layer, for an unknown cause. So the zero of these shifts is unsure by about that much, and those from the blank were mostly more negative than the measured ones. This layer's mean shift is negative from the blank and positive from the stack with no layer, so the calculation doesn't show which way it moves a threshold.", "threshold_shift_of_all_cells_V": {"mean": -0.078, "standard_error": 0.054, "cells": 124, "mean_from_the_stack_with_no_layer": 0.187}, "r2SCAN": {"vacuum_step_hafnia_less_silica_eV": -1.653, "slab_gap_eV": 3.36, "highest_filled_state_shares": {"Si": 0.01, "O": 0.96, "Hf": 0.02, "Ge": 0.0, "Ti": 0.01}, "lowest_empty_state_shares": {"Si": 0.0, "O": 0.23, "Hf": 0.04, "Ge": 0.03, "Ti": 0.69}, "threshold_shift_V": 0.249, "largest_force_left_eV_per_angstrom": 0.077, "dopants": {"Ge": {"effective_coordination_number": 4.0, "oxygen_bond_angstrom": 1.747, "share_of_its_oxygens_on_Si": 0.25, "share_of_its_oxygens_on_Hf": 0.25}, "Ti": {"effective_coordination_number": 4.42, "oxygen_bond_angstrom": 1.873, "share_of_its_oxygens_on_Si": 0.12, "share_of_its_oxygens_on_Hf": 0.62}}, "Si_O_Si_bridges": 44, "oxygens_on_one_Si": 8, "O_O_bonds": 0}, "structure_from_the_learned_potentials": {"cell_angstrom": [10.5, 10.5, 29.0], "elements": "Si O Si O O Si Si O Si O O O O Si O Si O O O O Si O Si O O Si Si Si O O O O Si O O Si O O O Si O O O Si O Si O O O O O O O Si Si O O O O O O O Si Si Si O Si O O Si O O O Hf O O O Hf Hf O Hf O O O O O O O O O O Hf O O O Hf O O O Hf O O O O O Hf O O O Hf O Hf O Hf Hf O Hf O O O O O Hf Hf O Hf Hf O O O Hf O Hf Hf O O Hf O O O Hf O Hf Hf O O O O O Ge Ti O O O O O Ti O Ti O Ti Ti Ti O O O Ge O", "tags": "000011000110111111111010000111101010110101001101010011001110000000001100122111212212122122211111112122112221221221221211122211112212211221222111111111111111111111111111", "positions_angstrom": [[4.75, 7.036, 8.78], [2.42, 5.132, 6.034], [0.911, 1.338, 6.299], [9.968, 1.146, 5.53], [8.115, 2.231, 11.737], [7.237, 5.4, 9.466], [4.015, 5.354, 6.411], [6.361, 6.863, 8.99], [9.177, 10.267, 5.963], [10.168, 8.044, 10.046], [5.375, 2.045, 11.611], [8.077, 5.046, 8.132], [6.748, 7.838, 19.998], [4.088, 1.204, 10.998], [6.554, 3.986, 10.11], [9.451, 8.476, 11.492], [0.85, 3.878, 10.669], [8.227, 7.572, 12.091], [4.416, 1.034, 9.414], [2.084, 8.767, 9.722], [1.767, 4.702, 9.544], [4.184, 5.686, 8.02], [3.252, 8.679, 10.861], [8.884, 2.545, 8.244], [4.571, 6.675, 5.623], [6.017, 2.934, 6.386], [1.333, 4.062, 6.627], [6.769, 2.54, 10.876], [0.017, 8.379, 12.758], [7.852, 0.043, 13.818], [3.823, 10.127, 11.36], [9.097, 10.41, 7.603], [1.933, 4.875, 14.523], [2.568, 8.235, 5.642], [2.784, 2.06, 11.451], [8.727, 3.839, 7.271], [8.698, 9.899, 11.34], [7.036, 1.289, 9.822], [7.56, 3.459, 6.182], [8.092, 5.97, 12.203], [10.188, 4.301, 6.634], [6.627, 5.379, 12.58], [1.618, 2.688, 5.793], [0.97, 7.788, 8.995], [3.083, 4.568, 10.553], [9.162, 0.956, 11.443], [4.386, 8.223, 7.719], [10.183, 1.051, 12.678], [6.209, 0.022, 7.638], [9.944, 1.075, 10.044], [0.701, 8.116, 7.46], [10.209, 9.089, 5.442], [1.375, 6.228, 9.167], [2.21, 3.579, 11.589], [6.171, 10.5, 6.008], [0.667, 1.459, 7.898], [8.336, 5.623, 10.63], [2.844, 8.031, 12.296], [4.258, 7.571, 10.222], [5.818, 1.536, 5.547], [7.659, 10.104, 5.432], [1.819, 3.884, 8.149], [4.148, 8.184, 6.097], [5.887, 1.155, 8.748], [1.2, 8.951, 6.156], [4.926, 4.071, 5.994], [9.696, 1.158, 8.488], [5.078, 9.391, 5.507], [0.595, 4.627, 15.33], [3.29, 7.144, 13.546], [1.77, 10.483, 6.168], [5.759, 2.565, 7.957], [7.474, 9.455, 18.159], [4.383, 2.632, 23.143], [0.382, 9.636, 21.555], [4.241, 7.803, 19.724], [9.4, 2.674, 17.943], [5.763, 9.471, 19.327], [7.049, 7.882, 22.04], [10.282, 10.294, 17.6], [4.385, 6.131, 23.142], [3.24, 0.883, 23.565], [7.416, 3.873, 16.076], [5.682, 7.881, 23.513], [4.3, 6.36, 17.473], [0.385, 6.134, 21.555], [5.633, 9.635, 21.556], [1.782, 6.096, 18.003], [0.43, 4.382, 23.51], [8.159, 2.632, 21.752], [8.161, 6.132, 21.75], [3.069, 4.497, 17.616], [6.784, 0.829, 19.871], [9.587, 0.822, 19.801], [4.301, 4.447, 19.326], [5.524, 6.193, 19.417], [5.752, 0.911, 15.666], [2.54, 0.825, 16.468], [8.489, 4.382, 23.563], [0.361, 6.109, 19.456], [5.63, 2.633, 21.556], [3.241, 7.883, 23.564], [9.479, 7.76, 15.488], [1.523, 7.883, 19.911], [0.38, 2.631, 21.552], [9.634, 2.631, 23.139], [3.238, 4.383, 23.568], [4.357, 0.901, 19.124], [5.68, 4.381, 23.512], [9.637, 9.631, 23.143], [6.8, 4.357, 19.804], [9.634, 6.131, 23.14], [0.433, 0.883, 23.512], [8.056, 4.304, 18.078], [1.798, 4.382, 22.039], [2.911, 9.633, 21.753], [5.458, 2.66, 19.373], [5.633, 6.132, 21.555], [9.416, 2.587, 14.736], [6.015, 6.144, 15.26], [1.488, 4.41, 19.986], [8.491, 0.884, 23.567], [4.385, 9.633, 23.142], [7.048, 0.882, 22.041], [6.835, 8.584, 15.798], [0.357, 9.689, 19.448], [8.397, 7.617, 17.262], [2.141, 9.741, 18.32], [2.908, 2.633, 21.754], [2.912, 6.131, 21.753], [8.321, 0.868, 18.245], [5.681, 0.884, 23.514], [1.797, 0.882, 22.038], [2.94, 7.837, 18.22], [0.318, 10.073, 14.854], [8.16, 9.633, 21.759], [1.799, 7.882, 22.038], [1.577, 1.014, 19.844], [8.49, 7.88, 23.566], [0.432, 7.884, 23.511], [7.047, 4.382, 22.038], [9.731, 7.812, 18.773], [9.172, 4.49, 15.092], [0.276, 2.766, 19.446], [4.068, 7.956, 14.728], [2.046, 4.008, 13.14], [5.386, 3.486, 14.44], [1.693, 8.332, 16.155], [3.103, 4.671, 15.608], [5.542, 5.138, 13.919], [5.211, 7.571, 16.094], [4.735, 8.86, 17.501], [4.522, 2.964, 17.3], [9.527, 4.605, 19.487], [8.396, 0.567, 16.197], [9.144, 5.629, 16.934], [5.885, 2.706, 16.032], [1.839, 6.543, 14.116], [2.775, 1.142, 18.251], [9.075, 5.373, 13.334], [1.25, 10.055, 16.465], [9.451, 0.875, 14.337], [0.388, 8.144, 14.54], [6.872, 2.436, 17.956], [1.886, 2.829, 18.08], [6.958, 6.305, 17.935], [7.062, 10.29, 15.353], [4.103, 5.81, 13.176]]}, "structure_after_r2SCAN": {"cell_angstrom": [10.5, 10.5, 29.0], "elements": "Si O Si O O Si Si O Si O O O O Si O Si O O O O Si O Si O O Si Si Si O O O O Si O O Si O O O Si O O O Si O Si O O O O O O O Si Si O O O O O O O Si Si Si O Si O O Si O O O Hf O O O Hf Hf O Hf O O O O O O O O O O Hf O O O Hf O O O Hf O O O O O Hf O O O Hf O Hf O Hf Hf O Hf O O O O O Hf Hf O Hf Hf O O O Hf O Hf Hf O O Hf O O O Hf O Hf Hf O O O O O Ge Ti O O O O O Ti O Ti O Ti Ti Ti O O O Ge O", "tags": "000011000110111111111010000111101010110101001101010011001110000000001100122111212212122122211111112122112221221221221211122211112212211221222111111111111111111111111111", "positions_angstrom": [[4.75, 7.036, 8.78], [2.42, 5.132, 6.034], [0.911, 1.338, 6.299], [9.968, 1.146, 5.53], [8.123, 2.293, 11.704], [7.246, 5.425, 9.456], [4.015, 5.354, 6.411], [6.361, 6.863, 8.99], [9.177, 10.267, 5.963], [10.157, 8.073, 10.004], [5.382, 2.075, 11.598], [8.077, 5.046, 8.132], [6.833, 8.043, 19.846], [4.094, 1.231, 10.992], [6.551, 4.031, 10.111], [9.448, 8.545, 11.427], [0.871, 3.907, 10.682], [8.238, 7.634, 12.03], [4.415, 1.051, 9.41], [2.082, 8.786, 9.696], [1.778, 4.708, 9.538], [4.184, 5.686, 8.02], [3.252, 8.719, 10.826], [8.884, 2.545, 8.244], [4.571, 6.675, 5.623], [6.017, 2.934, 6.386], [1.333, 4.062, 6.627], [6.766, 2.581, 10.856], [0.048, 8.489, 12.66], [7.852, 0.214, 13.714], [3.842, 10.151, 11.341], [9.097, 10.41, 7.603], [1.997, 4.96, 14.488], [2.568, 8.235, 5.642], [2.796, 2.083, 11.461], [8.727, 3.839, 7.271], [8.675, 9.957, 11.296], [7.034, 1.313, 9.82], [7.56, 3.459, 6.182], [8.177, 6.032, 12.145], [10.188, 4.301, 6.634], [6.744, 5.399, 12.56], [1.618, 2.688, 5.793], [0.97, 7.788, 8.995], [3.111, 4.568, 10.52], [9.149, 1.008, 11.406], [4.386, 8.223, 7.719], [10.207, 1.124, 12.606], [6.209, 0.022, 7.638], [9.968, 1.1, 10.036], [0.701, 8.116, 7.46], [10.209, 9.089, 5.442], [1.38, 6.235, 9.18], [2.241, 3.608, 11.577], [6.171, 10.5, 6.008], [0.667, 1.459, 7.898], [8.384, 5.653, 10.584], [2.809, 8.1, 12.261], [4.252, 7.586, 10.216], [5.818, 1.536, 5.547], [7.659, 10.104, 5.432], [1.819, 3.884, 8.149], [4.148, 8.184, 6.097], [5.887, 1.155, 8.748], [1.2, 8.951, 6.156], [4.926, 4.071, 5.994], [9.696, 1.158, 8.488], [5.078, 9.391, 5.507], [0.692, 4.678, 15.339], [3.321, 7.227, 13.486], [1.77, 10.483, 6.168], [5.759, 2.565, 7.957], [7.548, 9.664, 18.03], [4.472, 2.844, 22.993], [0.472, 9.847, 21.405], [4.312, 8.014, 19.598], [9.481, 2.878, 17.813], [5.841, 9.678, 19.181], [7.138, 8.094, 21.89], [10.378, 10.516, 17.455], [4.475, 6.342, 22.992], [3.329, 1.094, 23.415], [7.49, 4.06, 15.955], [5.771, 8.092, 23.363], [4.378, 6.547, 17.373], [0.474, 6.346, 21.405], [5.723, 9.846, 21.407], [1.859, 6.308, 17.863], [0.52, 4.594, 23.36], [8.248, 2.844, 21.602], [8.251, 6.344, 21.6], [3.132, 4.689, 17.542], [6.871, 1.041, 19.733], [9.678, 1.019, 19.663], [4.379, 4.65, 19.227], [5.596, 6.404, 19.284], [5.798, 1.085, 15.611], [2.631, 1.01, 16.311], [8.579, 4.594, 23.413], [0.429, 6.319, 19.308], [5.72, 2.845, 21.406], [3.331, 8.095, 23.414], [9.534, 7.92, 15.37], [1.604, 8.085, 19.765], [0.469, 2.843, 21.402], [9.724, 2.843, 22.99], [3.328, 4.594, 23.418], [4.454, 1.092, 18.973], [5.77, 4.593, 23.362], [9.727, 9.843, 22.993], [6.878, 4.565, 19.668], [9.724, 6.343, 22.99], [0.522, 1.095, 23.362], [8.134, 4.509, 17.966], [1.887, 4.594, 21.889], [3.001, 9.845, 21.603], [5.537, 2.867, 19.245], [5.723, 6.343, 21.405], [9.47, 2.737, 14.625], [6.076, 6.293, 15.163], [1.585, 4.62, 19.815], [8.581, 1.096, 23.417], [4.474, 9.844, 22.992], [7.137, 1.094, 21.892], [6.905, 8.746, 15.682], [0.434, 9.885, 19.296], [8.451, 7.814, 17.142], [2.223, 9.937, 18.172], [2.998, 2.845, 21.604], [3.002, 6.343, 21.603], [8.396, 1.08, 18.123], [5.771, 1.096, 23.364], [1.887, 1.093, 21.888], [3.016, 8.04, 18.088], [0.357, 10.22, 14.733], [8.249, 9.844, 21.609], [1.889, 8.094, 21.889], [1.676, 1.214, 19.697], [8.58, 8.091, 23.416], [0.522, 8.095, 23.361], [7.137, 4.594, 21.889], [9.811, 8.026, 18.631], [9.269, 4.64, 15.014], [0.366, 2.962, 19.302], [4.097, 8.062, 14.653], [2.117, 4.076, 13.122], [5.414, 3.622, 14.366], [1.756, 8.512, 16.013], [3.215, 4.834, 15.53], [5.591, 5.267, 13.845], [5.282, 7.72, 15.99], [4.815, 9.052, 17.368], [4.603, 3.166, 17.218], [9.608, 4.806, 19.367], [8.43, 0.729, 16.084], [9.217, 5.826, 16.826], [5.96, 2.885, 15.949], [1.883, 6.613, 14.069], [2.865, 1.33, 18.096], [9.225, 5.508, 13.259], [1.331, 10.246, 16.309], [9.471, 1.02, 14.256], [0.445, 8.292, 14.433], [6.955, 2.645, 17.838], [1.966, 3.006, 17.936], [7.024, 6.504, 17.803], [7.082, 10.458, 15.255], [4.185, 5.945, 13.056]]}, "run_times": ["melt and quench of 2 cells with the learned potential PET-MAD, 64 runs (168 atoms): 2,078 to 5,121 s each on 4 vCPUs (AMD EPYC, Intel Xeon).", "r²SCAN relaxation, 128 runs (168 atoms): 101 to 669 s each on 16 vCPUs (AMD EPYC, Intel Xeon).", "HSE06 single point, 4 runs (168 atoms): 376 to 597 s each on 16 vCPUs (AMD EPYC)."]}